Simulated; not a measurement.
{"series": "Core levels after adsorption of compounds of Hf on amorphous HfO₂ with 6.7 F per nm²", "what_changes": "the ligands", "about": "These values are gathered from the members' own records, and the series may have further members that aren't given here. A pair of members is compared in the methods that have both. The methods disagree on it if two put it in opposite orders, each by more than any stated margin, and it's otherwise too close to tell if one is within that margin. Signs are counted likewise. A percentage is null where the mean size is within the margin. Agreement between methods doesn't show that they're right.", "quantities": [{"quantity": "Hf 4f7/2 binding energy from the clean face's vacuum level, in eV", "methods_and_checks": ["Plane-wave PAW DFT in VASP 6.6.1, as the difference of total energies with and without a core hole, corrected on a surface for the hole's periodic images. Each functional takes the same structure, which r²SCAN+rVV10 in our DFT code relaxed, mostly from a learned potential's proposal. Each element's binding energies are tied to one measured line, so the functionals' agreement on their size shows little, and it's their changes between members that test them. The runs have a frozen core, and on our test molecules r²SCAN's 2p shifts of Al, Si, P and S were on average 6 to 7% larger than all-electron PySCF's, by up to 0.6 eV, and some metals' were off by as large a share or more. A small shift whose initial- and final-state parts nearly cancel can be off by a larger one. A member with unlike atoms of an element gives the sort that its note names. Unless the quantity names an element, that atom can be of another element from one member to the next, as the one that binds comes first. Outside metals each face has its own zero, its vacuum level, so a change of binding energy between faces includes that of their potentials, and spectra wouldn't show it as it stands. Members can differ in their site and coverage, and their own records have the known errors."], "members": [{"member": "HfCl4", "note": "4f7/2 of Hf in HfCl4, bonded to 4 Cl, and to 2 F of the surface; its sort is unchecked against measurements", "r²SCAN": 23.67, "HSE06": 23.73, "PBEsol": 23.17}, {"member": "Hf(NMe2)4", "note": "4f7/2 of Hf in Hf(NMe2)4, bonded to 4 N, and to F of the surface; its sort is unchecked against measurements", "r²SCAN": 21.66, "HSE06": 21.7, "PBEsol": 21.31}, {"member": "HfCp(NMe2)3", "note": "4f7/2 of Hf in HfCp(NMe2)3, bonded to 3 N and 5 C, and to F of the surface; its sort is unchecked against measurements", "r²SCAN": 22.08, "HSE06": 22.07, "PBEsol": 21.72}], "agreement": {"margin": 0.1, "all methods": {"on_each_member's_sign": {"agree": 3, "disagree": 0}, "on_each_pair's_order": {"agree": 3, "disagree": 0}}, "HSE06 against r²SCAN": {"on_each_member's_sign": {"agree": 3, "disagree": 0}, "on_each_pair's_order": {"agree": 3, "disagree": 0}, "mean_difference": 0.03, "mean_absolute_difference_as_percent_of_the_mean_size": 0.2, "mean_absolute_difference_in_changes_between_members_as_percent_of_their_mean_size": 3.5}, "PBEsol against r²SCAN": {"on_each_member's_sign": {"agree": 3, "disagree": 0}, "on_each_pair's_order": {"agree": 3, "disagree": 0}, "mean_difference": -0.403, "mean_absolute_difference_as_percent_of_the_mean_size": 1.8, "mean_absolute_difference_in_changes_between_members_as_percent_of_their_mean_size": 7.5}}}, {"quantity": "shift of the named atom's line from the free molecule's, in eV", "methods_and_checks": ["Plane-wave PAW DFT in VASP 6.6.1, as the difference of total energies with and without a core hole, corrected on a surface for the hole's periodic images. Each functional takes the same structure, which r²SCAN+rVV10 in our DFT code relaxed, mostly from a learned potential's proposal. Each element's binding energies are tied to one measured line, so the functionals' agreement on their size shows little, and it's their changes between members that test them. The runs have a frozen core, and on our test molecules r²SCAN's 2p shifts of Al, Si, P and S were on average 6 to 7% larger than all-electron PySCF's, by up to 0.6 eV, and some metals' were off by as large a share or more. A small shift whose initial- and final-state parts nearly cancel can be off by a larger one. A member with unlike atoms of an element gives the sort that its note names. Unless the quantity names an element, that atom can be of another element from one member to the next, as the one that binds comes first. Outside metals each face has its own zero, its vacuum level, so a change of binding energy between faces includes that of their potentials, and spectra wouldn't show it as it stands. Members can differ in their site and coverage, and their own records have the known errors."], "members": [{"member": "HfCl4", "note": "4f7/2 of Hf in HfCl4, bonded to 4 Cl, and to 2 F of the surface; counted from free HfCl4's Hf bonded to 4 Cl; its sort is unchecked against measurements", "r²SCAN": -0.6, "HSE06": -0.54, "PBEsol": -0.72}, {"member": "Hf(NMe2)4", "note": "4f7/2 of Hf in Hf(NMe2)4, bonded to 4 N, and to F of the surface; counted from free Hf(NMe2)4's Hf bonded to 4 N; its sort is unchecked against measurements", "r²SCAN": 1.46, "HSE06": 1.51, "PBEsol": 1.39}, {"member": "HfCp(NMe2)3", "note": "4f7/2 of Hf in HfCp(NMe2)3, bonded to 3 N and 5 C, and to F of the surface; counted from free HfCp(NMe2)3's Hf bonded to 3 N and 5 C; its sort is unchecked against measurements", "r²SCAN": 1.63, "HSE06": 1.68, "PBEsol": 1.55}], "agreement": {"margin": 0.1, "all methods": {"on_each_member's_sign": {"agree": 3, "disagree": 0}, "on_each_pair's_order": {"agree": 3, "disagree": 0}}, "HSE06 against r²SCAN": {"on_each_member's_sign": {"agree": 3, "disagree": 0}, "on_each_pair's_order": {"agree": 3, "disagree": 0}, "mean_difference": 0.0533, "mean_absolute_difference_as_percent_of_the_mean_size": 4.3, "mean_absolute_difference_in_changes_between_members_as_percent_of_their_mean_size": 0.4}, "PBEsol against r²SCAN": {"on_each_member's_sign": {"agree": 3, "disagree": 0}, "on_each_pair's_order": {"agree": 3, "disagree": 0}, "mean_difference": -0.09, "mean_absolute_difference_as_percent_of_the_mean_size": 7.3, "mean_absolute_difference_in_changes_between_members_as_percent_of_their_mean_size": 2.2}}}, {"quantity": "shift from the substrate's own line, of a surface atom that the species has changed, in eV", "methods_and_checks": ["Plane-wave PAW DFT in VASP 6.6.1, as the difference of total energies with and without a core hole, corrected on a surface for the hole's periodic images. Each functional takes the same structure, which r²SCAN+rVV10 in our DFT code relaxed, mostly from a learned potential's proposal. Each element's binding energies are tied to one measured line, so the functionals' agreement on their size shows little, and it's their changes between members that test them. The runs have a frozen core, and on our test molecules r²SCAN's 2p shifts of Al, Si, P and S were on average 6 to 7% larger than all-electron PySCF's, by up to 0.6 eV, and some metals' were off by as large a share or more. A small shift whose initial- and final-state parts nearly cancel can be off by a larger one. A member with unlike atoms of an element gives the sort that its note names. Unless the quantity names an element, that atom can be of another element from one member to the next, as the one that binds comes first. Outside metals each face has its own zero, its vacuum level, so a change of binding energy between faces includes that of their potentials, and spectra wouldn't show it as it stands. Members can differ in their site and coverage, and their own records have the known errors."], "members": [{"member": "HfCl4", "note": "4f7/2 of surface Hf bonded to 5 O and F, and to Cl of the species; its sort is unchecked against measurements", "r²SCAN": 0.61, "HSE06": 0.63, "PBEsol": 0.55}, {"member": "Hf(NMe2)4", "note": "4f7/2 of surface Hf bonded to 3 O and 4 F, and to N of the species; its sort is unchecked against measurements", "r²SCAN": 0.61, "HSE06": 0.67, "PBEsol": 0.55}, {"member": "HfCp(NMe2)3", "note": "4f7/2 of surface Hf bonded to 3 O and 3 F, and to N of the species; its sort is unchecked against measurements", "r²SCAN": 0.66, "HSE06": 0.71, "PBEsol": 0.6}], "agreement": {"margin": 0.1, "all methods": {"on_each_member's_sign": {"agree": 3, "disagree": 0}, "on_each_pair's_order": {"agree": 0, "disagree": 0, "too_close_to_tell": 3}}, "HSE06 against r²SCAN": {"on_each_member's_sign": {"agree": 3, "disagree": 0}, "on_each_pair's_order": {"agree": 0, "disagree": 0, "too_close_to_tell": 3}, "mean_difference": 0.0433, "mean_absolute_difference_as_percent_of_the_mean_size": 6.9, "mean_absolute_difference_in_changes_between_members_as_percent_of_their_mean_size": null}, "PBEsol against r²SCAN": {"on_each_member's_sign": {"agree": 3, "disagree": 0}, "on_each_pair's_order": {"agree": 0, "disagree": 0, "too_close_to_tell": 3}, "mean_difference": -0.06, "mean_absolute_difference_as_percent_of_the_mean_size": 9.6, "mean_absolute_difference_in_changes_between_members_as_percent_of_their_mean_size": null}}}, {"quantity": "N 1s binding energy from the clean face's vacuum level, in eV", "methods_and_checks": ["Plane-wave PAW DFT in VASP 6.6.1, as the difference of total energies with and without a core hole, corrected on a surface for the hole's periodic images. Each functional takes the same structure, which r²SCAN+rVV10 in our DFT code relaxed, mostly from a learned potential's proposal. Each element's binding energies are tied to one measured line, so the functionals' agreement on their size shows little, and it's their changes between members that test them. The runs have a frozen core, and on our test molecules r²SCAN's 2p shifts of Al, Si, P and S were on average 6 to 7% larger than all-electron PySCF's, by up to 0.6 eV, and some metals' were off by as large a share or more. A small shift whose initial- and final-state parts nearly cancel can be off by a larger one. A member with unlike atoms of an element gives the sort that its note names. Unless the quantity names an element, that atom can be of another element from one member to the next, as the one that binds comes first. Outside metals each face has its own zero, its vacuum level, so a change of binding energy between faces includes that of their potentials, and spectra wouldn't show it as it stands. Members can differ in their site and coverage, and their own records have the known errors."], "members": [{"member": "Hf(NMe2)4", "note": "1s of N in Hf(NMe2)4, bonded to 2 C and Hf, and to Hf of the surface; its sort is unchecked against measurements", "r²SCAN": 404.1, "HSE06": 404.21, "PBEsol": 404.22}, {"member": "HfCp(NMe2)3", "note": "1s of N in HfCp(NMe2)3, bonded to 2 C and Hf, and to Hf of the surface; its sort is unchecked against measurements", "r²SCAN": 403.9, "HSE06": 404.01, "PBEsol": 404.02}], "agreement": {"margin": 0.1, "all methods": {"on_each_member's_sign": {"agree": 2, "disagree": 0}, "on_each_pair's_order": {"agree": 1, "disagree": 0}}, "HSE06 against r²SCAN": {"on_each_member's_sign": {"agree": 2, "disagree": 0}, "on_each_pair's_order": {"agree": 1, "disagree": 0}, "mean_difference": 0.11, "mean_absolute_difference_as_percent_of_the_mean_size": 0.0, "mean_absolute_difference_in_changes_between_members_as_percent_of_their_mean_size": 0.0}, "PBEsol against r²SCAN": {"on_each_member's_sign": {"agree": 2, "disagree": 0}, "on_each_pair's_order": {"agree": 1, "disagree": 0}, "mean_difference": 0.12, "mean_absolute_difference_as_percent_of_the_mean_size": 0.0, "mean_absolute_difference_in_changes_between_members_as_percent_of_their_mean_size": 0.0}}}, {"quantity": "C 1s binding energy from the clean face's vacuum level, in eV", "methods_and_checks": ["Plane-wave PAW DFT in VASP 6.6.1, as the difference of total energies with and without a core hole, corrected on a surface for the hole's periodic images. Each functional takes the same structure, which r²SCAN+rVV10 in our DFT code relaxed, mostly from a learned potential's proposal. Each element's binding energies are tied to one measured line, so the functionals' agreement on their size shows little, and it's their changes between members that test them. The runs have a frozen core, and on our test molecules r²SCAN's 2p shifts of Al, Si, P and S were on average 6 to 7% larger than all-electron PySCF's, by up to 0.6 eV, and some metals' were off by as large a share or more. A small shift whose initial- and final-state parts nearly cancel can be off by a larger one. A member with unlike atoms of an element gives the sort that its note names. Unless the quantity names an element, that atom can be of another element from one member to the next, as the one that binds comes first. Outside metals each face has its own zero, its vacuum level, so a change of binding energy between faces includes that of their potentials, and spectra wouldn't show it as it stands. Members can differ in their site and coverage, and their own records have the known errors."], "members": [{"member": "Hf(NMe2)4", "note": "1s of C in Hf(NMe2)4, bonded to 3 H and N; its sort is unchecked against measurements", "r²SCAN": 291.54, "HSE06": 291.59, "PBEsol": 291.49}, {"member": "HfCp(NMe2)3", "note": "1s of C in HfCp(NMe2)3, bonded to 3 H and N; its sort is unchecked against measurements", "r²SCAN": 291.12, "HSE06": 291.17, "PBEsol": 291.02}], "agreement": {"margin": 0.1, "all methods": {"on_each_member's_sign": {"agree": 2, "disagree": 0}, "on_each_pair's_order": {"agree": 1, "disagree": 0}}, "HSE06 against r²SCAN": {"on_each_member's_sign": {"agree": 2, "disagree": 0}, "on_each_pair's_order": {"agree": 1, "disagree": 0}, "mean_difference": 0.05, "mean_absolute_difference_as_percent_of_the_mean_size": 0.0, "mean_absolute_difference_in_changes_between_members_as_percent_of_their_mean_size": 0.0}, "PBEsol against r²SCAN": {"on_each_member's_sign": {"agree": 2, "disagree": 0}, "on_each_pair's_order": {"agree": 1, "disagree": 0}, "mean_difference": -0.075, "mean_absolute_difference_as_percent_of_the_mean_size": 0.0, "mean_absolute_difference_in_changes_between_members_as_percent_of_their_mean_size": 11.9}}}]}